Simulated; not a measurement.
{"formula": "Sr2PdIn6", "space_group": "P-3m1", "property": "relaxed structure and formation energy", "method": {"name": "r²SCAN", "program": "dft", "known_error": "On alloys and other crystals with few anions or none in our tests, it missed measured formation enthalpies by 0.05 eV per atom and volumes by 1.5% on average. Its competing phases and elements may have used any of our builds. Put on one zero, their energies agreed within 0.13 meV per atom in nine of ten, but about one magnetic run in fifty ended in another state."}, "notes": ["A learned potential took the relaxation's first steps, and DFT finished it. No distortion of lower symmetry was looked for, except any that an order of spins or orbitals brings, so the crystal may be unstable against one.", "The hull is built from a list of measured and predicted phases of these elements, in the same method. Most of those were relaxed by a learned potential and then loosely by DFT, which in a few left the potential's cell as it was.", "In our tests the cohesive energies of 22 transition metals missed by 0.4 eV per atom on average, and a compound carries its elements' errors in proportion.", "The states at the Fermi level are averaged over about 0.1 eV.", "The formation energy is relative to fcc Sr (ferromagnetic in r²SCAN, unlike the real metal; the moments lower that metal by about 8 meV per Sr atom), fcc Pd (ferromagnetic in r²SCAN, unlike the real metal; the moments lower that metal by about 10 meV per Pd atom) and tetragonal In.", "Our list of phases has no other structure of this formula, so none was compared."], "values": {"formation_energy_eV_per_atom": -0.5, "energy_above_hull_meV_per_atom": 77, "cohesive_energy_eV_per_atom": 2.95, "band_gap_eV": 0.0, "states_at_fermi_level_per_eV_per_atom": 0.47, "unenhanced_sommerfeld_coefficient_mJ_per_K2_per_mol_of_atoms": 1.1, "density_g_per_cm3": 6.8, "volume_Å3_per_atom": 26.32, "magnetic_order": "none", "dimensions_of_bonding": 3, "is_polar": false, "nearest_neighbours_Å": {"Pd–In": 2.79, "Sr–In": 3.43}, "neighbours": {"Sr": "12 In (6 at 3.43, 3 at 3.50 and 3 at 3.85 Å)", "Pd": "6 In at 2.79 Å", "In": "1 Pd at 2.79 Å, 6 In (2 at 3.06, 2 at 3.19 and 2 at 3.37 Å) and 4 Sr (2 at 3.43, 1 at 3.50 and 1 at 3.85 Å)"}, "shortest_distances_of_other_pairs_Å": {"Sr–Pd": 3.91}, "lowest_mixture_of_other_formulas": [{"formula": "SrIn2", "space_group": "P6_3/mmc", "share_of_atoms": 0.667, "formation_energy_eV_per_atom": -0.621, "structure_is_from": "the Materials Project"}, {"formula": "Pd3In7", "space_group": "Im-3m", "share_of_atoms": 0.222, "formation_energy_eV_per_atom": -0.458, "structure_is_from": "the Materials Project"}, {"formula": "Pd2In3", "space_group": "P-3m1", "share_of_atoms": 0.111, "formation_energy_eV_per_atom": -0.556, "structure_is_from": "the Materials Project"}], "energy_above_that_mixture_meV_per_atom": 77}, "structure": {"cell": {"a": 6.56, "c": 6.358}, "sites": [["Sr", "2d", "1/3", "2/3", 0.155], ["Pd", "1a", 0, 0, 0], ["In", "6i", 0.1711, 0.8289, 0.6861]], "relaxed_in": "r²SCAN", "before_relaxation": {"source": "a calculated one from the Alexandria database", "space_group": "P-3m1", "cell": {"a": 6.711, "c": 6.221}, "sites": [["Sr", "2d", "1/3", "2/3", 0.1701], ["Pd", "1a", 0, 0, 0], ["In", "6i", 0.1729, 0.8271, 0.6893]]}}, "notes_on_the_results": {"notes": ["No moments survive from a start with parallel spins."]}, "run_times": {"relaxation_and_ground_state": ["The learned potential PET-MAD, first guess at the structure, which DFT may not use (9 atoms): 11 s on 4 vCPUs (AMD EPYC).", "r²SCAN single point, 4 runs (9 atoms): from 9 s (144 k-points, light settings) to 24 s (486 k-points) on 4 vCPUs (AMD EPYC), summing to 61 s.", "r²SCAN relaxation, 2 runs (9 atoms, 6 steps): 11 s (180 k-points) and 15 s (486 k-points) on 16 vCPUs (AMD EPYC).", "r²SCAN single point with band energies (9 atoms, 180 k-points, bands at 142 k-points): 11 s on 16 vCPUs (AMD EPYC).", "Together these used 15 vCPU-minutes."]}}